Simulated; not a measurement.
{"formula": "C5H11N2O5P", "space_group": "P-1", "property": "band gap under pressure", "method": {"name": "r²SCAN+rVV10, from cells of slightly less and more volume with the shape and atoms relaxed, at 0 K", "program": "dft", "known_error": "In our tests of r²SCAN on nine mostly stiff crystals without moments, the gap's dE/d ln V was on average 1.0 eV from the measured one and its dE/dP 7 meV per GPa, though a soft crystal's error per GPa can be many times that."}, "notes": ["Its molecules, chains or layers are only weakly bound to one another, so the modulus, and any slope per GPa, is rough.", "The remaining notes are on the crystal's structure and ground state.", "In a crystal of molecules, the gap in r²SCAN+rVV10 was typically 35 to 45% narrower than by G₀W₀ in our tests."], "caution": "Some of these results are doubtful; see the notes after them.", "values": {"gap_slope_with_pressure_meV_per_GPa": -58.7, "gap_slope_with_log_volume_eV": 1.1, "least_direct_gap_slope_with_log_volume_eV": 0.95, "hydrostatic_bulk_modulus_GPa": 18.7}, "structure": {"cell": {"a": 7.135, "b": 7.724, "c": 8.795, "alpha": 78.44, "beta": 72.47, "gamma": 68.8}, "sites": [["C", "2i", 0.0648, 0.1968, 0.0308], ["C", "2i", 0.1819, 0.0261, 0.0859], ["C", "2i", 0.2543, 0.1489, 0.7648], ["C", "2i", 0.3419, 0.9078, 0.9761], ["C", "2i", 0.3758, 0.9763, 0.8117], ["H", "2i", 0.0024, 0.3823, 0.8326], ["H", "2i", 0.0616, 0.7096, 0.8901], ["H", "2i", 0.1264, 0.3534, 0.3149], ["H", "2i", 0.1506, 0.982, 0.2133], ["H", "2i", 0.1725, 1.025, 0.4862], ["H", "2i", 0.2434, 0.4979, 0.2881], ["H", "2i", 0.2725, 0.207, 0.6408], ["H", "2i", 0.4222, 0.5171, 0.6495], ["H", "2i", 0.434, 0.6953, 0.1439], ["H", "2i", 0.4183, 0.3356, 0.056], ["H", "2i", 0.496, 0.8925, 0.7225], ["P", "2i", 0.2205, 0.7241, 0.5074], ["O", "2i", 0.0114, 0.2203, 0.4694], ["O", "2i", 0.1899, 0.4358, 0.2311], ["O", "2i", 0.2733, 0.6022, 0.6651], ["O", "2i", 0.2875, 0.9013, 0.4893], ["O", "2i", 0.3516, 0.6132, 0.3654], ["N", "2i", 0.1011, 0.2564, 0.8729], ["N", "2i", 0.4558, 0.7376, 0.0246]], "relaxed_in": "r²SCAN+rVV10", "starting_structure": "a measured one from the Crystallography Open Database"}, "ground_state": {"method": "r²SCAN+rVV10", "program": "dft", "energy_above_hull_meV_per_atom": 112, "band_gap_eV": 3.73, "magnetic_order": "none"}, "notes_on_the_results": {"notes": ["With 2% less and more volume (steps of 0.02 in ln V), and the shape and atoms relaxed, the pressure changes by +0.40 and −0.35 GPa, which is a bulk modulus of 18.7 GPa. Each 1% of volume changes a by 0.62%, b by 0.45% and c by 0.28%, and the angles too.", "The r²SCAN+rVV10 gap changes by −22 meV when squeezed and by +22 meV when stretched, so dE/d ln V is 1.10 eV and dE/dP is −58.7 meV per GPa.", "The least direct gap changes by −19 meV when squeezed and by +19 meV when stretched, so its dE/d ln V is 0.95 eV and its dE/dP is −50.8 meV per GPa.", "A slope of under 1 eV in the volume is within the method's error, so even its sign is unsure."]}, "run_times": {"this_property": ["r²SCAN+rVV10 relaxation in a fixed cell, 11 runs (48 atoms, 100 k-points): from 26 s (1 step) to 1.7 min (8 steps) on 16 vCPUs (Intel Xeon), summing to 10 min.", "r²SCAN+rVV10 single point with band energies, 3 runs (48 atoms, 36 k-points, bands at 54 k-points): 16 to 32 s each on 16 vCPUs, summing to 64 s.", "Together these used 2.9 vCPU-hours."]}}